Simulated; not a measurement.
{"formula": "CuAuBr2Cl2", "space_group": "C2/c", "property": "relaxed structure and formation energy", "method": {"name": "r²SCAN+rVV10", "program": "dft", "known_error": "On layered crystals in our tests, it missed measured formation enthalpies by 0.08 eV per atom and volumes by 1.9% on average. Its competing phases and elements may have used any of our builds. Put on one zero, their energies agreed within 0.13 meV per atom in nine of ten, but about one magnetic run in fifty ended in another state."}, "notes": ["The values with spin–orbit coupling rest on a further run, with no atom moved. All the others leave it out.", "The hull is built from a list of measured and predicted phases of these elements, in the same method. Most of those were relaxed by a learned potential and then loosely by DFT, which in a few left the potential's cell as it was.", "In our tests the cohesive energies of 22 transition metals missed by 0.4 eV per atom on average, and a compound carries its elements' errors in proportion.", "The formation energy is relative to fcc Cu, fcc Au, solid Br₂ and Cl₂ molecules.", "Our list of phases has no other structure of this formula, so none was compared.", "r²SCAN binds monovalent Cu in halides too weakly against divalent Cu and the metal, by 0.3 to 0.5 eV for each Cu atom in our tests against measurement. So it makes the real CuCl, CuBr and CuI unstable, and halides with less Cu too stable.", "r²SCAN+rVV10 puts Cu's and Ag's filled d levels too high, so such a compound's gap is typically 1 to 2 eV too narrow, and can close."], "caution": "Some of these results are doubtful; see the notes after them.", "structure": {"cell": {"a": 12.274, "b": 4.198, "c": 12.541, "beta": 102.89}, "sites": [["Cu", "4e", 0, 0.4179, 0.25], ["Au", "4a", 0, 0, 0], ["Br", "8f", 0.1176, 0.3439, 0.9087], ["Cl", "8f", 0.118, 0.1194, 0.1687]], "relaxed_in": "r²SCAN+rVV10", "before_relaxation": {"source": "a calculated one, made by putting other elements into a structure from the Materials Project or the Crystallography Open Database and relaxing it with the learned potential PET-OMat", "space_group": "C2/c", "cell": {"a": 14.422, "b": 4.514, "c": 12.684, "beta": 110.27}, "sites": [["Cu", "4e", 0, 0.4737, 0.25], ["Au", "4a", 0, 0, 0], ["Br", "8f", 0.109, 0.2581, 0.9126], ["Cl", "8f", 0.098, 0.2057, 0.1732]]}}, "values": {"formation_energy_eV_per_atom": -0.411, "energy_above_hull_meV_per_atom": 68, "cohesive_energy_eV_per_atom": 2.67, "band_gap_eV": 0.25, "gap_is_direct": false, "least_direct_gap_eV": 0.38, "density_g_per_cm3": 5.18, "volume_Å3_per_atom": 26.25, "magnetic_order": "none", "formation_energy_with_spin_orbit_eV_per_atom": -0.414, "band_gap_with_spin_orbit_eV": 0.27, "least_direct_gap_with_spin_orbit_eV": 0.38, "dimensions_of_bonding": 2, "is_polar": false, "nearest_neighbours_Å": {"Cu–Cl": 2.32, "Au–Cl": 2.34, "Cu–Br": 2.4}, "neighbours": {"Cu": "2 Cl at 2.32 Å and 2 Br at 2.40 Å [CuCl₂Br₂ tetrahedron, angles 100 to 131°]", "Au": "2 Cl at 2.34 Å and 4 Br (2 at 2.49 and 2 at 3.42 Å) [AuCl₂Br₂ square]", "Br": "1 Cu at 2.40 Å and 2 Au at 2.49 and 3.42 Å", "Cl": "1 Cu at 2.32 Å and 1 Au at 2.34 Å (Cu–Cl–Au 101°)"}, "shortest_distances_of_other_pairs_Å": {"Cu–Au": 3.59}, "lowest_mixture_of_other_formulas": [{"formula": "CuCl2", "space_group": "C2/m", "share_of_atoms": 0.5, "formation_energy_eV_per_atom": -0.804, "structure_is_from": "the Materials Project"}, {"formula": "AuBr3", "space_group": "P2_1/c", "share_of_atoms": 0.444, "formation_energy_eV_per_atom": -0.172, "structure_is_from": "the Materials Project"}, {"formula": "Au", "share_of_atoms": 0.056}], "energy_above_that_mixture_meV_per_atom": 68}, "notes_on_the_results": {"notes": ["DFT reaches this structure both by itself and after a learned potential has taken the relaxation's first steps. No distortion of lower symmetry was looked for, except any that an order of spins or orbitals brings, so the crystal may be unstable against one.", "With a gap as narrow as this crystal's, r²SCAN+rVV10 can put the wrong valley lowest, as it does in Ge.", "The crystal's relaxation moved far from the starting structure.", "Through its 2 Br and 2 Cl, Cu shares edges with 2 Au, and corners with 2 Au. Through its 4 Br and 2 Cl, Au shares edges with 2 Cu and 2 Au, and corners with 2 Cu.", "The strongest bonds, judged by their lengths, form layers, and the shortest contact between those is Br–Cl at 3.59 Å.", "No lower state came from starting with parallel or opposed spins.", "The band gap is indirect, from the zone-boundary point k = (0.5, 0.5, −0.5) to the zone-boundary point k = (1, 0, 0). The least direct gap lies at the zone-boundary point k = (1, 0, 0). Here k is in the reciprocal axes of the conventional cell.", "Spin–orbit coupling changes the gap by at most a third, and on average narrows the direct gaps by under a third of the least one, so the bands are taken not to be inverted by it."]}, "run_times": {"relaxation_and_ground_state": ["The learned potential PET-MAD, first guess at the structure, which DFT may not use (12 atoms): 22 s on 4 vCPUs (AMD EPYC).", "r²SCAN+rVV10 single point, 9 runs (12 atoms): from 12 s (40 k-points) to 42 s (36 k-points, spin-polarised) on 4 vCPUs (Intel Xeon), summing to 3.6 min.", "r²SCAN+rVV10 single point, 8 runs: from 5 s (12 atoms, 192 k-points) to 37 s (24 atoms, 24 k-points, spin-polarised, light settings) on 16 vCPUs, summing to 2.0 min.", "r²SCAN+rVV10 relaxation, 4 runs (12 atoms): from 5 s (120 k-points, 2 steps) to 22 s (80 k-points, 9 steps) on 16 vCPUs, summing to 44 s.", "r²SCAN+rVV10 single point with band energies, 2 runs (12 atoms, 80 k-points): 9 s (bands at 30 k-points) and 21 s (bands at 133 k-points) on 16 vCPUs (Intel Xeon).", "r²SCAN+rVV10+SOC single point with band energies, 2 runs (12 atoms, 40 k-points): 17 s (bands at 11 k-points) and 22 s (with a search for the band edges over many further k-points) on 16 vCPUs (Intel Xeon).", "Together these used 79 vCPU-minutes."]}}